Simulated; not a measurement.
{"formula": "RbIn2NpBr6", "space_group": "R3", "property": "electric field gradients and quadrupole couplings", "method": {"name": "r²SCAN+U (U = 1 eV on Np)", "program": "dft", "known_error": "In our tests on 74 crystals, none a known magnet or with a U, 83 quadrupole couplings lay typically 10% from the measured ones, but small ones can be far off, and in four salts with nearly degenerate d orbitals Fe's Mössbauer splittings were mostly 1.6 to 3 times too large."}, "notes": ["The gradients are for atoms at rest. Vzz is the tensor's principal value of largest size. A coupling is the size of eQVzz/h, for the isotope's tabulated quadrupole moment Q (Stone, IAEA, INDC(NDS)-0833, 2021). A site's number counts its element's sites in the structure's order.", "Spin–orbit coupling is left out, which can move the gradients at and beside In and Np. In our tests it moved some heavy elements' by next to nothing, and Bi's in Bi₂Se₃ by over half.", "The gradients are those of the magnetic state, whose order, uneven filling of the orbitals or slight distortion can give a site a gradient or an asymmetry that the structure's symmetry forbids. Where it makes a site's atoms differ, the largest is given. An NQR line leaves out the hyperfine field of that order, which would split it.", "The remaining notes are on the crystal's structure and ground state.", "The ground state's moments on neptunium are the spins alone, without the orbital moments that spin–orbit coupling brings. The real moments on neptunium, and their order, may be quite different, or they may vanish.", "r²SCAN+U can choose the wrong magnetic order, or give one to a crystal that really has none."], "caution": "Some of these results are doubtful; see the notes after them.", "values": {"sites": {"Rb": {"Vzz_1e21_V_per_m2": 1.98, "asymmetry": 0.0, "isotope": "87Rb", "quadrupole_coupling_size_MHz": 6.39, "highest_NQR_line_MHz": 3.19}, "In1": {"Vzz_1e21_V_per_m2": 1.04, "asymmetry": 0.0, "isotope": "115In", "quadrupole_coupling_size_MHz": 19.4, "highest_NQR_line_MHz": 3.23}, "In2": {"Vzz_1e21_V_per_m2": -2.07, "asymmetry": 0.0, "isotope": "115In", "quadrupole_coupling_size_MHz": 38.7, "highest_NQR_line_MHz": 6.45}, "Np": {"Vzz_1e21_V_per_m2": null}, "Br1": {"Vzz_1e21_V_per_m2": 5.83, "asymmetry": 0.94, "Vzz_axis": "towards a neighbouring Np", "isotope": "79Br", "quadrupole_coupling_size_MHz": 43.5, "highest_NQR_line_MHz": 24.8}, "Br2": {"Vzz_1e21_V_per_m2": -7.17, "asymmetry": 0.45, "Vzz_axis": "at 88° to its shortest bond (to Np)", "isotope": "79Br", "quadrupole_coupling_size_MHz": 53.6, "highest_NQR_line_MHz": 27.6}}}, "structure": {"cell": {"a": 8.285, "c": 20.694}, "sites": [["Rb", "3a", 0, 0, 0], ["In", "3a", 0, 0, 0.2094], ["In", "3a", 0, 0, 0.7205], ["Np", "3a", 0, 0, 0.5154], ["Br", "9b", 0.0658, 0.3459, 0.1092], ["Br", "9b", 0.0728, 0.681, 0.2756]], "relaxed_in": "r²SCAN+U (U = 1 eV on Np)", "starting_structure": "a calculated one from the Alexandria database"}, "ground_state": {"method": "r²SCAN+U", "program": "dft", "energy_above_hull_meV_per_atom": 50, "magnetic_order": "ferromagnetic", "kind_of_order_is_decided_in_this_method": false}, "notes_on_the_results": {"notes": ["In 10²¹ V/m², Vzz comes out as −5.72 (asymmetry 0.00) at Np. That isn't given as a value, since the f shell may be partly filled, and this calculation can't be relied on for which of its orbitals are filled.", "By Löwdin's projections, Br1's p orbital along the axis of Vzz holds 1.77 electrons, and the two across it 1.84 each on average; Br2's p orbital along the axis of Vzz holds 1.88 electrons, and the two across it 1.78 each on average. These counts move charge from anions to cations, so they compare only between sites with like neighbours, and to about 0.03 electron. In our tests an imbalance of under 0.2 electron followed the gradient poorly.", "Where the asymmetry is near 1, Vzz's sign and axis say little.", "The remaining notes are on the crystal's structure and ground state.", "The magnetic order is undecided, since the lowest states are too close to rank with confidence. The spins lie 8.3 Å or more apart and hardly couple, so they would be paramagnetic at all but the lowest temperatures.", "The gap depends on the order: in r²SCAN+U and on the same k-points, another state, with opposed spins and no net moment, has a gap that is 0.06 eV wider.", "The electrons with a U may settle in several states, and this is the lowest that a search found in this cell."]}, "run_times": {"this_property": ["r²SCAN+U single point with electric field gradients (10 atoms, 128 k-points, spin-polarised): 38 s on 16 vCPUs (Intel Xeon).", "r²SCAN+U single point (10 atoms, 128 k-points, spin-polarised): 27 s on 16 vCPUs (Intel Xeon).", "Together these used 17 vCPU-minutes."]}}